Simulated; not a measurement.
{"formula": "ScNiSn3", "space_group": "Cmmm", "property": "optical response and colour of a metal", "method": {"name": "r²SCAN", "program": "dft", "known_error": "In our tests on 21 metals, its reflectance near 633 nm missed the measured one by 4 percentage points in the median, but by 19 to 28 in copper, TiN and AuAl₂, and in an earlier test by 38 in VN."}, "notes": ["The spectrum is that of independent particles, without local fields or spin–orbit coupling. The free electrons' damping isn't calculated, but taken as 0.1 eV. The transitions between bands are smeared by 0.1 eV, and their lifetimes, which would smooth peaks and dips, are left out.", "A reflectance is a flat surface's at normal incidence, and the colour is that of its mirror reflection in daylight. They and ε are means over polarisations. The film is free-standing and has that mean ε, and the sunlight is AM1.5G. The sphere is far smaller than the wavelength, and a value for a range is a mean over photon energy.", "The lowest plasmon is taken as the first energy at which ε₁ rises through zero with an ε₂ under 2, or under 5 if that zero is sharp. The strongest peak of energy loss can lie far higher. Over 8 eV ε₁ often grazes zero, so the plasmon can be many eV wide, and another zero could have counted. Its energy hasn't been tested against measurement.", "The remaining notes are on the crystal's structure and ground state.", "r²SCAN puts grey tin, the reference for Sn, about 0.1 eV per atom too far below white tin, the metal (against the real difference in Mehl et al., arXiv:2010.07168). So a metal's formation energy can be about 0.1 eV too high for each Sn atom, as our fit to measured intermetallics also finds, with a wide scatter. That changes its energy above the hull only where elemental Sn is a competing phase."], "values": {"unscreened_plasma_energy_of_free_electrons_eV": 3.53, "least_unscreened_plasma_energy_over_polarisations_eV": 1.82, "polarisation_of_plasmon_and_onset": "along a", "lowest_plasmon_eV": 14.03, "interband_onset_eV": null, "reflectance_percent": {"450 nm": 54, "550 nm": 55, "633 nm": 58, "650 nm": 59}, "permittivity_at_633_nm": {"ε1": -0.19, "ε2": 26}, "interband_ε2": {"0.5 eV": 32, "0.75 eV": 21, "1 eV": 33, "1.25 eV": 35, "1.5 eV": 33, "2 eV": 25, "3 eV": 16, "5 eV": 8.5}, "plasmonic_quality_−ε1/ε2_at_633_nm": 0.01, "colour_CIELAB": {"L*": 79, "a*": 3, "b*": 2, "C*": 4}, "sunlight_absorbed_by_an_opaque_piece_percent": 42, "daylight_through_a_10_nm_film_percent": 20, "width_of_hyperbolic_range_eV": 0.0, "absorption_of_a_small_sphere_in_water_um2_per_um3": {"400 to 700 nm": 13, "700 to 1350 nm": 3.7}, "mean_interband_ε2_from_800_to_2500_nm": 31}, "structure": {"cell": {"a": 4.405, "b": 23.422, "c": 4.303}, "sites": [["Sc", "4i", 0, 0.1668, 0], ["Ni", "4j", 0, 0.3873, 0.5], ["Sn", "4i", 0, 0.4391, 0], ["Sn", "4j", 0, 0.0618, 0.5], ["Sn", "4j", 0, 0.2856, 0.5]], "relaxed_in": "r²SCAN", "starting_structure": "a guess, made by putting other elements into another crystal's structure, and relaxing or resizing it with learned potentials"}, "ground_state": {"method": "r²SCAN", "program": "dft", "energy_above_hull_meV_per_atom": 115, "magnetic_order": "none"}, "notes_on_the_results": {"notes": ["The free electrons' plasma energy is 3.53 eV (4.1 along a, 1.8 along b and 4.1 along c). The plasmon is given for light polarised along a, where the crystal conducts best. That polarisation's ε₁ first rises through zero at 0.78 eV, but with an ε₂ of 31 that is too damped to count as a plasmon. The lowest zero that is sharp, or has little loss, is the plasmon at 14.03 eV.", "Up to 8 eV, the mean ε₂ of the transitions between bands has a local peak of 35 at 1.3 eV. For light polarised along a, the ε₂ of the transitions between bands is already over 1 at 0.3 eV, the lowest energy that is looked at, so no onset is given. A clear window, in which it stays under 1 just above the plasmon, is looked for only where the plasmon lies under 5 eV.", "At 633 nm, by axis, ε is −3.4 + 26i along a, 6.3 + 32i along b and −3.5 + 19i along c. Depending on the polarisation, it reflects 60% along a, 58% along b and 57% along c, a contrast of 3 points.", "The absorption of a small sphere of it in water has no strong, clear peak between 0.5 and 5 eV, but rises to 58 μm² per μm³ by 5 eV. The sphere's plasmon needs ε₁ near −3.5 and a small ε₂.", "From 1.50 eV to 2.14 eV, ε₁ is negative for one polarisation and positive for another, and that is the widest of several such stretches. But to count as hyperbolic it has to be larger in size than ε₂ in both, and no such range is 0.05 eV wide. Within that stretch it comes nearest at 1.84 eV, where ε is −1.7 + 30i along a, 7.6 + 32i along b and −5.4 + 22i along c."]}, "run_times": {"this_property": ["r²SCAN single point with independent-particle optics (10 atoms, 288 k-points, 144-point k-mesh for the optics, 155 bands, k·p interpolation between the k-points): 3.2 min on 4 vCPUs (Intel Xeon)."]}}